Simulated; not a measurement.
{"property": "binding energies and charge levels of a defect pair", "host": "bulk hexagonal BN", "formula": "BN", "space_group": "P6_3/mmc", "defect": "B on a site of N next to Mg on a site of B", "symbol": "B_N–Mg_B", "method": "The defects' values and the gaps are calculated by DFT, and not measured. The main ones are the hybrid HSE06's, with PBE0's and r²SCAN's beside them where those were obtained. The program is the DFT code, a plane-wave PAW code, at 420 eV, with one mean-value k-point in each supercell. In every functional the cell is held at the measured lattice, and the host's sites and the distances between them are r²SCAN's. At each charge r²SCAN relaxed many starts in the small cell (sites, bonds made or broken, spins and random moves), and the best of those in the main cell. HSE06 then relaxed the best few at the charges that might be stable, with further starts where a carrier might settle on one atom. PBE0, whose gap is wider, relaxed HSE06's lowest states again. Charged cells have Kumagai and Oba's correction (Phys. Rev. B 89, 195205), by our own code, with the static permittivity. Band edges are the perfect crystal's in the same functional, a hybrid's from a coarse mesh plus r²SCAN's change to a fine one, and they aren't shifted to the measured gap. As a check of the size, r²SCAN's lowest structures were relaxed again in the large cell. There is no spin–orbit coupling, dispersion term or vibrational energy. Each run's spin is collinear and fixed. Open shells with no net spin were tried only on dangling bonds in a covalent crystal, or where some moments had turned over by themselves. Holes on separate anions were mostly tried only with parallel spins, so their net spin is undecided.", "known_error": "Against 60 measured levels of pairs, most of them in Si and none a deep one in an oxide, this method's HSE06 missed by 0.09 eV on average and by at most 0.42, so close levels or spins may be in the wrong order, and 14 of the 60 came out metastable or at or beyond a band's edge. Against 18 measured binding energies HSE06 missed by 0.21 eV on average and by at most 0.74, nearly always binding too strongly. Other functionals' values weren't checked against measurements. Levels in wide-gap oxides and nitrides are probably less sure, since they move with the share of exact exchange. The large cell moved about 95% of r²SCAN's levels and bindings by 0.09 eV or less, though it tends to move a layered host's further. Searching 61 defects again, with three times the random moves, found a lower state in HSE06 for 5 of them, by 0.2 to 0.5 eV, and at 7 of 183 stable charges.", "definitions": "The two parts are nearest neighbours of their kinds of site, except where an atom has left its site and joins them, and an interstitial lies beside its partner or on an atom beside it. A binding energy is the separate parts' energy less the pair's, so it's positive where they attract. At a fixed charge the parts share it in the cheapest way that their counted states allow, which may leave a hole (h⁺) or an electron (e⁻) to the crystal. At a given Fermi level each has its own stable charge, and electrons come and go at that level. A neutral defect is the lowest of its neutral state and its charged ones with their carriers given to the crystal, at the band's edge or self-trapped. Each charge has the lowest sites, shape and spin that were found for it, so a level may join states on unlike sites. Levels are thermodynamic. Stable charges, structures and unlabelled values are HSE06's. A level at or just beyond an edge is of a localised state, and may lie inside the real gap, above all where HSE06's is too narrow. Another functional's values are for the same charges, from its own valence band, and may lie outside its own gap. They're left out where no such state was obtained in it, or its lowest isn't counted. A state isn't counted if a carrier has over 30% of its weight spread on the far half of the atoms, so shallow, hydrogen-like levels are missing, and such a donor or acceptor shows as charged across the gap. Nor is one in which the host breaks down at an extreme charge, by joining its anions with more holes than the parts bring or by further atoms leaving their sites, though most that have a milder charge's shape do count, as do most pairs with v_O at +2. Such states weren't searched in full. A state's energy is its cell's less the perfect cell's, with its electrons exchanged at the valence band's top and no reservoir for its atoms. Its nearest atoms are in Å from its middle. An atom's moment is the spin in its share of the cell, which can be a neighbour's dangling bond's. A small v is a vacancy.", "notes_with_values_in_HSE06_unless_they_name_another_method": ["Some of these results are doubtful; see the notes after them."], "band_gap_eV": {"HSE06": 5.55, "PBE0": 6.3, "r2SCAN": 4.79}, "binding_energies": {"at_fixed_charge": [{"reaction": "B_N(+1) + Mg_B(+1) + h⁺ → B_N–Mg_B(+3)", "binding_eV": {"HSE06": 7.87}}, {"reaction": "B_N(+1) + Mg_B(+1) → B_N–Mg_B(+2)", "binding_eV": {"HSE06": 6.5, "PBE0": 6.51, "r2SCAN": 6.07, "r2SCAN_in_the_large_cell": 6.06}}, {"reaction": "B_N(0) + Mg_B(+1) → B_N–Mg_B(+1)", "binding_eV": {"HSE06": 5.0, "PBE0": 5.01, "r2SCAN": 4.85, "r2SCAN_in_the_large_cell": 4.8}}, {"reaction": "B_N(0) + Mg_B(0) → B_N–Mg_B(0)", "binding_eV": {"HSE06": 3.34, "PBE0": 3.34, "r2SCAN": 3.32, "r2SCAN_in_the_large_cell": 3.28}}, {"reaction": "B_N(0) + Mg_B(-1) → B_N–Mg_B(-1)", "binding_eV": {"HSE06": 2.28, "PBE0": 2.27, "r2SCAN": 2.4, "r2SCAN_in_the_large_cell": 2.41}}, {"reaction": "B_N(-2) + Mg_B(-1) → B_N–Mg_B(-3)", "binding_eV": {"HSE06": 0.1, "PBE0": 0.1, "r2SCAN": 0.08, "r2SCAN_in_the_large_cell": 0.13}}], "by_fermi_level_in_HSE06": [{"fermi_level": "the valence band's top", "reaction": "B_N(+1) + Mg_B(+1) → B_N–Mg_B(+3) + e⁻", "binding_eV": {"HSE06": 7.87}}, {"fermi_level": "mid-gap", "reaction": "B_N(0) + Mg_B(-1) → B_N–Mg_B(0) + e⁻", "binding_eV": {"HSE06": 2.42}}, {"fermi_level": "the conduction band's bottom", "reaction": "B_N(-2) + Mg_B(-1) → B_N–Mg_B(-3)", "binding_eV": {"HSE06": 0.1}}], "between_neutral_defects_in_HSE06": {"binding_eV": {"HSE06": 3.34}, "with_their_carriers_in_the_crystal": []}}, "stable_charges_in_HSE06": [3, 2, 1, 0, -1, -3], "charge_transition_levels": [{"transition": "(+3/+2)", "above_valence_band_eV": {"HSE06": 1.37, "PBE0": 1.75, "r2SCAN": 0.81, "r2SCAN_in_the_large_cell": 0.77}, "below_conduction_band_in_HSE06_eV": 4.18}, {"transition": "(+2/+1)", "above_valence_band_eV": {"HSE06": 2.09, "PBE0": 2.46, "r2SCAN": 1.5, "r2SCAN_in_the_large_cell": 1.52}, "below_conduction_band_in_HSE06_eV": 3.46}, {"transition": "(+1/0)", "above_valence_band_eV": {"HSE06": 2.64, "PBE0": 3.01, "r2SCAN": 2.1, "r2SCAN_in_the_large_cell": 2.12}, "below_conduction_band_in_HSE06_eV": 2.91}, {"transition": "(0/-1)", "above_valence_band_eV": {"HSE06": 2.91, "PBE0": 3.3, "r2SCAN": 2.45, "r2SCAN_in_the_large_cell": 2.49}, "below_conduction_band_in_HSE06_eV": 2.64}, {"transition": "(-1/-3)", "above_valence_band_eV": {"HSE06": 5.1, "PBE0": 5.48, "r2SCAN": 4.57, "r2SCAN_in_the_large_cell": 4.56}, "below_conduction_band_in_HSE06_eV": 0.45}], "levels_of_metastable_charges_between": [{"transition": "(-1/-2)", "above_valence_band_eV": {"HSE06": 5.23, "r2SCAN": 4.65}, "below_conduction_band_in_HSE06_eV": 0.32}, {"transition": "(-2/-3)", "above_valence_band_eV": {"HSE06": 4.97, "r2SCAN": 4.49}, "below_conduction_band_in_HSE06_eV": 0.58}], "parts_alone": {"B_N": {"stable_charges_in_HSE06": [1, 0, -1, -2], "charge_transition_levels": [{"transition": "(+1/0)", "above_valence_band_eV": {"HSE06": 0.59, "PBE0": 0.96, "r2SCAN": 0.28, "r2SCAN_in_the_large_cell": 0.26}, "below_conduction_band_in_HSE06_eV": 4.96}, {"transition": "(0/-1)", "above_valence_band_eV": {"HSE06": 3.37, "PBE0": 3.75, "r2SCAN": 2.74, "r2SCAN_in_the_large_cell": 2.78}, "below_conduction_band_in_HSE06_eV": 2.18}, {"transition": "(-1/-2)", "above_valence_band_eV": {"HSE06": 4.65, "PBE0": 5.03, "r2SCAN": 4.09, "r2SCAN_in_the_large_cell": 4.06}, "below_conduction_band_in_HSE06_eV": 0.9}]}, "Mg_B": {"stable_charges_in_HSE06": [1, 0, -1], "charge_transition_levels": [{"transition": "(+1/0)", "above_valence_band_eV": {"HSE06": 0.98, "PBE0": 1.35, "r2SCAN": 0.57, "r2SCAN_in_the_large_cell": 0.61}, "below_conduction_band_in_HSE06_eV": 4.57}, {"transition": "(0/-1)", "above_valence_band_eV": {"HSE06": 1.85, "PBE0": 2.22, "r2SCAN": 1.53, "r2SCAN_in_the_large_cell": 1.61}, "below_conduction_band_in_HSE06_eV": 3.7}]}}, "states": [{"method": "HSE06", "charge": 3, "stable_for_fermi_levels_eV": [0.0, 1.37], "net_spin_μB": 0, "structure": "One B lies between the sites, with 3 N at 1.47 to 1.55 Å. One Mg lies between the sites, with 3 N at 2.11 to 2.19 Å and 4 B at 2.36 to 2.57 Å. A 3-fold site of B is empty, 1.18 Å from the B and 1.18 Å from the Mg. A 3-fold site of N is empty, 2.12 Å from the B and 1.58 Å from the Mg. The two empty sites are 1.45 Å apart. Those two atoms are 2.36 Å apart.", "energy_eV": {"HSE06": -1536.584}, "of_which_Kumagai_Oba_correction_eV": 3.156, "nearest_atoms": ["B 0.00 -0.71 -1.13", "Mg 0.00 -0.02 1.13", "N -1.22 -1.04 -0.38", "N 1.22 -1.04 -0.38", "B -1.19 1.92 -0.07", "B 1.19 1.92 -0.07", "N 0.00 -0.41 -2.65"]}, {"method": "HSE06", "charge": 2, "stable_for_fermi_levels_eV": [1.37, 2.09], "net_spin_μB": 1, "structure": "One B lies between the sites, with 3 N at 1.52 to 1.62 Å. One Mg lies between the sites, with 3 N at 2.15 to 2.18 Å and 4 B at 2.28 to 2.55 Å. A 3-fold site of B is empty, 1.14 Å from the B and 1.15 Å from the Mg. A 3-fold site of N is empty, 1.95 Å from the B and 1.54 Å from the Mg. The two empty sites are 1.45 Å apart. Those two atoms are 2.28 Å apart. Its largest moments, in μB, are 0.45 on B.", "energy_eV": {"HSE06": -1535.213}, "of_which_Kumagai_Oba_correction_eV": 1.439, "nearest_atoms": ["B 0.00 -0.55 -1.12", "Mg 0.00 -0.06 1.10", "B -1.13 1.87 0.02", "B 1.14 1.87 0.03", "N -1.23 -1.07 -0.39", "N 1.23 -1.07 -0.39", "N 0.00 -0.49 -2.75"]}, {"method": "HSE06", "charge": 1, "stable_for_fermi_levels_eV": [2.09, 2.64], "net_spin_μB": 0, "structure": "One Mg lies between the sites, with 5 N at 2.26 to 2.71 Å and 7 B at 2.28 to 2.71 Å. A 3-fold site of N is empty, 1.82 Å from the Mg.", "energy_eV": {"HSE06": -1533.121}, "of_which_Kumagai_Oba_correction_eV": 0.403, "nearest_atoms": ["Mg 0.37 0.21 -0.81", "B 0.80 -0.75 1.26", "B -0.24 1.06 1.28", "B -1.57 -0.94 0.38"], "next_state_found": {"method": "HSE06", "higher_by_eV": {"HSE06": 0.09}, "net_spin_μB": 0, "structure": "One B lies between the sites, with 3 N at 1.58 to 1.65 Å and 1 B at 1.82 Å. One Mg lies between the sites, with 3 N at 2.14 to 2.19 Å and 4 B at 2.30 to 2.54 Å. A 3-fold site of B is empty, 1.25 Å from the B and 1.15 Å from the Mg. A 3-fold site of N is empty, 1.78 Å from the B and 1.38 Å from the Mg. The two empty sites are 1.45 Å apart. Those two atoms are 2.30 Å apart."}}, {"method": "HSE06", "charge": 0, "stable_for_fermi_levels_eV": [2.64, 2.91], "net_spin_μB": 1, "structure": "One Mg lies between the sites, with 3 N at 1.92 to 2.15 Å and 1 B at 2.28 Å. One B lies 0.62 Å from a 3-fold site of N, with 2 B at 1.60 to 1.62 Å. A 3-fold site of B is empty, 1.19 Å from the Mg and 1.56 Å from the B. Those two atoms are 2.28 Å apart. Its largest moments, in μB, are 0.54 on B.", "energy_eV": {"HSE06": -1530.48}, "of_which_Kumagai_Oba_correction_eV": 0, "nearest_atoms": ["Mg -0.38 -0.24 -1.00", "B 0.82 0.46 0.81", "N -0.37 -1.76 0.21", "B 2.11 -0.41 0.44", "B 0.66 2.01 0.39", "N -1.82 0.61 -0.03"], "next_state_found": {"method": "HSE06", "higher_by_eV": {"HSE06": 1.07}, "net_spin_μB": 1, "structure": "One Mg lies between the sites, with 4 B at 2.17 to 2.35 Å and 3 N at 2.35 to 2.61 Å. A 3-fold site of N is empty, 1.72 Å from the Mg. Of the host's other atoms, these have drawn together: B–B from 2.50 to 1.92 Å. Its largest moments, in μB, are 0.23 on B, 0.22 on B, 0.13 on Mg and 0.12 on B."}}, {"method": "HSE06", "charge": -1, "stable_for_fermi_levels_eV": [2.91, 5.1], "net_spin_μB": 0, "structure": "One Mg lies between the sites, with 3 N at 1.93 to 2.25 Å and 1 B at 2.31 Å. One B lies 0.95 Å from a 3-fold site of N, with 3 B at 1.62 to 1.87 Å. A 3-fold site of B is empty, 1.01 Å from the Mg and 1.79 Å from the B. Those two atoms are 2.31 Å apart.", "energy_eV": {"HSE06": -1527.567}, "of_which_Kumagai_Oba_correction_eV": 0.237, "nearest_atoms": ["Mg -0.30 -0.18 -0.97", "B 0.81 0.46 0.96", "N -0.51 -1.89 -0.11", "B 1.97 -0.47 0.31", "B 0.57 1.92 0.29", "N -1.93 0.51 -0.20", "B 0.78 0.46 2.82"]}, {"method": "HSE06", "charge": -2, "stable_for_fermi_levels_eV": null, "net_spin_μB": 1, "structure": "One Mg lies 0.90 Å from a 3-fold site of B, with 3 N at 1.91 to 2.44 Å and 1 B at 2.25 Å. One B lies between the sites, with 3 B at 1.62 to 1.80 Å. A 3-fold site of N is empty, 1.33 Å from the Mg and 1.07 Å from the B. Those two atoms are 2.25 Å apart. Its largest moments, in μB, are 0.45 on B.", "energy_eV": {"HSE06": -1522.335}, "of_which_Kumagai_Oba_correction_eV": 1.117}, {"method": "HSE06", "charge": -3, "stable_for_fermi_levels_eV": [5.1, 5.55], "net_spin_μB": 0, "structure": "One Mg lies between the sites, with 3 N at 1.96 Å and 1 B at 2.28 Å. One B lies 0.30 Å from a 3-fold site of N, with 3 B at 1.54 Å. A 3-fold site of B is empty, 1.34 Å from the Mg and 3.63 Å from the B. Those two atoms are 2.28 Å apart.", "energy_eV": {"HSE06": -1517.368}, "of_which_Kumagai_Oba_correction_eV": 2.877, "nearest_atoms": ["Mg 0.00 0.01 -0.31", "B 0.00 -0.01 1.97", "B 0.00 1.52 1.86", "B 1.33 -0.78 1.85", "B -1.33 -0.78 1.85", "N -1.39 -0.79 -1.45", "N 1.39 -0.79 -1.45", "N 0.00 1.62 -1.43"], "next_state_found": {"method": "HSE06", "higher_by_eV": {"HSE06": 1.31}, "net_spin_μB": 0, "structure": "One Mg lies 0.81 Å from a 3-fold site of B, with 2 N at 1.90 Å and 3 B at 2.24 to 2.41 Å. One B lies between the sites, with 3 B at 1.62 to 1.74 Å. A 3-fold site of N is empty, 1.05 Å from the Mg and 1.30 Å from the B. Those two atoms are 2.24 Å apart."}}], "search": {"charges_tried": [-5, -4, -3, -2, -1, 0, 1, 2, 3, 4, 5], "r2SCAN_relaxations_in_the_small_cell": 537, "r2SCAN_relaxations_in_the_main_cell": 47, "HSE06_relaxations": 21}, "host_crystal": {"lattice": "measured (Wyckoff, Crystal Structures, volume 1, 1963), with the atoms relaxed in r²SCAN", "primitive_cell_Å": ["2.5040 0.0000 0.0000", "-1.2520 2.1685 0.0000", "0.0000 0.0000 6.6610"], "atoms_Å": ["B 0.0000 1.4457 1.6652", "B 1.2520 0.7228 4.9958", "N 0.0000 1.4457 4.9958", "N 1.2520 0.7228 1.6652"], "static_permittivity_in_r2SCAN_xx_yy_zz": [6.2, 6.2, 3.1], "supercells": {"small": {"atoms": 96, "nearest_image_Å": 10}, "main": {"atoms": 168, "nearest_image_Å": 12.8, "matrix": [[-2, 3, -1], [-2, 3, 1], [5, 3, -1]], "k_point": [0.23, 0.27, 0.25]}, "large": {"atoms": 344, "nearest_image_Å": 15.9}}}, "notes_on_the_results": {"notes_with_values_in_HSE06_unless_they_name_another_method": ["B_N–Mg_B(+3) has a charge correction of 3.2 eV, so its energy is less sure.", "B_N–Mg_B(-3) has rearranged so that its parts' sites are 3.33 Å apart, against 1.45 Å for the nearest such sites, so its binding and levels aren't those of a plain pair on nearest sites.", "B_N–Mg_B(-3) has a charge correction of 2.9 eV, so its energy is less sure.", "B_N(+1) has moved even the far atoms by 0.3 Å, so its energy may depend on the cell.", "B_N(+2) has a state in which atoms of the host have joined or left their sites to take the further holes, which isn't counted. It would lie under the less positive charges for a Fermi level below 0.08 eV."]}, "run_times": ["search of many r²SCAN relaxations, four at a time, in the small cell, 15 runs (96 atoms): 424 to 1,486 s each on 16 vCPUs (AMD EPYC).", "r²SCAN relaxation, in the main cell, 48 runs: 32 to 194 s each on 8 vCPUs (AMD EPYC, Intel Xeon).", "HSE06 band edges, in the primitive cell (4 atoms): 6 s on 32 vCPUs (AMD EPYC).", "r²SCAN band edges, in the primitive cell, 2 runs (4 atoms): 7 s each on 32 vCPUs (AMD EPYC).", "HSE06 relaxation, in the main cell, 22 runs: 6 to 14 s each on one H100.", "r²SCAN relaxation, in the large cell, 7 runs: 4 to 10 s each on one H100.", "PBE0 relaxation, in the main cell, 7 runs: 4 to 10 s each on one H100.", "PBE0 band edges, in the primitive cell (4 atoms): 7 s on 32 vCPUs (AMD EPYC)."]}